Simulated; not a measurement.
{"formula": "CuAlTeS", "space_group": "Cc", "property": "point defect", "of": {"defect": "Ni on Cu's site"}, "method": {"name": "r²SCAN supercell at one k-point, searched from several starting structures in PBEsol, corrected for its size, and set against HSE06's band edges", "program": "VASP 6.6.1, with our DFT code for the band edges and the permittivity, and pydefect 0.10.1 for the correction", "known_error": "Twenty-nine levels of Ti to Cu, nearly all in tetrahedral semiconductors, were 0.2 eV from measured ones on average, but both in gaps of over 3.5 eV were 0.8 too high; formation energies were 0.5 eV off for Schottky and Frenkel pairs, nearly all in halides, and a like calculation of neutral oxygen vacancies was 0.8 eV off."}, "notes": ["Charges from +3 to −1 were calculated, in a supercell of 48 atoms whose images lie 10.5 Å apart. There, at one mean-value k-point, away from Γ, VASP relaxed 23 defect structures with PBEsol, and then, with r²SCAN, the best at each charge that the defect held. A relaxation stops, often at its first step in the second functional, once it is predicted to gain under 4 meV more in the first or 8 meV in the second, and that gain is counted. One that runs out of steps may have up to 50 meV left. The size correction (after Kumagai and Oba) uses a static permittivity of 9.3 to 9.8 by axis.", "Where Ni has a partly filled d or f shell, its levels are less sure, since r²SCAN misplaces such a shell.", "The remaining notes are on the crystal's structure and ground state.", "r²SCAN puts Cu's and Ag's filled d levels too high, so such a compound's gap is typically 0.6 to 1.1 eV too narrow, and can close."], "caution": "Some of these results are doubtful; see the notes after them.", "structure": {"cell": {"a": 8.003, "b": 8.001, "c": 6.83, "beta": 124.73}, "sites": [["Cu", "4a", 0, 0.1511, 0], ["Al", "4a", 0.0449, 0.3941, 0.4986], ["Te", "4a", 0.148, 0.121, 0.7497], ["S", "4a", 0.15, 0.3788, 0.249]], "relaxed_in": "r²SCAN", "starting_structure": "a calculated one from the Open Quantum Materials Database"}, "values": {"host_band_gap_eV": 2.48, "stable_charges": [1, 0, -1], "transition_levels": [{"charges": "+1/0", "above_valence_band_eV": 0.62, "below_conduction_band_eV": 1.86}, {"charges": "0/-1", "above_valence_band_eV": 1.72, "below_conduction_band_eV": 0.76}], "formation_energy_with_fermi_level_at_valence_band_top_eV": {"+1": 0.06, "0": 0.69, "-1": 2.41}, "formation_energy_with_fermi_level_in_mid_gap_eV": 0.69, "growth_for_these_energies": {"favours_the_defect": "most", "chemical_potentials_from_elements_at_0_K_eV": {"Ni": -0.24, "Cu": -0.08}, "in_equilibrium_with": ["the phases into which the crystal would decompose, in its place", "solid CuAlS₂ from the Materials Project", "solid CuAlTe₂ from the Materials Project", "solid NiTe₂ from the Materials Project", "solid CuAl₅S₈ from the Materials Project", "solid Ni₅AlTe₂ (structure by analogy)"]}, "unpaired_electrons": {"+1": 2, "0": 1, "-1": 0}, "capture_of_a_carrier": {"charge_before": -1, "captures": "hole", "zero_phonon_line_eV": 1.72, "relaxation_energy_eV": 0.2, "mean_phonon_energy_meV": 28, "huang_rhys_factor": 7.3, "classical_barrier_to_nonradiative_capture_eV": 2.8, "emission_peak_if_radiative_eV": 1.52, "emission_width_at_300_K_eV": 0.25}}, "ground_state": {"method": "r²SCAN", "program": "our DFT code", "energy_above_hull_meV_per_atom": 45, "magnetic_order": "none"}, "notes_on_the_results": {"notes": ["Aligned by the mean electrostatic potential, HSE06's valence-band top lies 0.63 eV below r²SCAN's, and its conduction-band bottom 0.02 eV above r²SCAN's, whose gap is 1.83 eV with the supercell's settings. These values leave out spin–orbit coupling, which narrows the ground state's gap by 0.02 eV. Unless it is said below, a deep level stays put while those edges move, so its depth changes by that edge's shift.", "At a charge of +1, with two unpaired electrons and 70% of the atoms' spin on one Ni, it has 2 S at 2.29 Å and 2 Te at 2.62 Å, where Cu had 2 S at 2.31 Å and 2 Te at 2.59 Å. At a charge of 0, with one unpaired electron and 88% of the atoms' spin on one Ni, it has 2 S at 2.27 Å and 2 Te at 2.60 Å, where Cu had 2 S at 2.31 Å and 2 Te at 2.59 Å. At a charge of −1, it has 2 S at 2.20 Å and 2 Te at 2.52 to 2.55 Å, where Cu had 2 S at 2.31 Å and 2 Te at 2.59 Å.", "These energies put the crystal 45 meV per atom above its competing phases of other formulas, so it is taken as level with them, which narrows the chemical potentials' range or fixes them.", "At a charge of −1 the defect can capture a hole from the valence-band top, which frees 1.72 eV. The atoms then move, by 2.3 amu^½ Å in mass-weighted distance, and give 0.20 eV to phonons, so the emission peaks at 1.52 eV. Of that relaxation, 0.05 eV is the correction for the cell's size, mostly for the ions' polarisation beyond it. The motion and its forces are only those within the cell. By the forces that set off that motion, the phonons' mean energy is 28 meV, and so the Huang–Rhys factor is 7.3. That makes the band 0.18 eV wide at half its height in the cold, and 0.25 eV at 300 K. The two states' parabolas cross 2.8 eV up, which is the classical barrier to capture without light. Any error in HSE06's gap passes into these energies. Stiff modes rule the phonons' mean energy, so the Huang–Rhys factor is a lower bound. This isn't the light of a transition within Ni's own d or f shells, which wasn't calculated. In our tests in GaN, this method's emission peaks were 0.15 to 0.9 eV too low.", "With the Fermi level at the valence-band top, the formation energy is 3.15 eV at a charge of +3. By these runs that charge is never stable, and in a larger cell the defect may not keep it.", "With the Fermi level less than 0.08 eV below the conduction-band bottom its energy is below zero, so it would form until it had pushed the Fermi level back.", "The level (+1/0) lies inside r²SCAN's own valence band, and would leave the gap if it moved with that edge to HSE06's. Only the nearest neighbours are listed, so longer bonds may be left out. HSE06 often makes so wide a gap too narrow, by a few tenths of an eV or, in the widest, by over 2 eV, so levels may lie further from one edge or both than is given, and one just inside the true gap may be missed. The edges' error also passes into the formation energies of charged states, and of those with a shallow or localised carrier."]}, "run_times": {"this_property": ["Our DFT code, r²SCAN single point (8 atoms, 60 k-points): 6 s on 4 vCPUs (AMD EPYC 9R45).", "Our DFT code, HSE06 single point with band energies (8 atoms, 60 k-points, bands at 2 k-points): 96 s on 16 vCPUs (Intel Xeon).", "Our DFT code, r²SCAN single point with band energies (8 atoms, 5×5×5 k-mesh, bands at 4 k-points): 8 s on 4 vCPUs (AMD EPYC 9R45).", "Our DFT code, r²SCAN DFPT Γ-point phonons, permittivity and Born charges with their ground state (8 atoms, 80 k-points, 288-point k-mesh for the density and further k-points of its own for the field's response): 86 s on 16 vCPUs (AMD EPYC).", "pydefect, finite-size charge corrections, 26 runs: 2 to 3 s each on 4 vCPUs, summing to 57 s.", "Its runs, timed or not, include those on the perfect crystal, and any on an element, but not those behind its hull of competing phases."]}}